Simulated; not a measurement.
{"formula": "Ca2Ni3RhSi4", "space_group": "P-4m2", "property": "optical response and colour of a metal", "method": {"name": "r²SCAN", "program": "dft", "known_error": "In our tests on 21 metals, its reflectance near 633 nm missed the measured one by 4 percentage points in the median, but by 19 to 28 in copper, TiN and AuAl₂, and in an earlier test by 38 in VN."}, "notes": ["The spectrum is that of independent particles, without local fields or spin–orbit coupling. The free electrons' damping isn't calculated, but taken as 0.1 eV. The transitions between bands are smeared by 0.1 eV, and their lifetimes, which would smooth peaks and dips, are left out.", "A reflectance is a flat surface's at normal incidence, and the colour is that of its mirror reflection in daylight. They and ε are means over polarisations. The film is free-standing and has that mean ε, and the sunlight is AM1.5G. The sphere is far smaller than the wavelength, and a value for a range is a mean over photon energy.", "The lowest plasmon is taken as the first energy at which ε₁ rises through zero with an ε₂ under 2, or under 5 if that zero is sharp. The strongest peak of energy loss can lie far higher. Over 8 eV ε₁ often grazes zero, so the plasmon can be many eV wide, and another zero could have counted. Its energy hasn't been tested against measurement."], "values": {"unscreened_plasma_energy_of_free_electrons_eV": 4.33, "least_unscreened_plasma_energy_over_polarisations_eV": 2.74, "polarisation_of_plasmon_and_onset": "across c", "lowest_plasmon_eV": 16.99, "interband_onset_eV": null, "reflectance_percent": {"450 nm": 44, "550 nm": 56, "633 nm": 59, "650 nm": 61}, "permittivity_at_633_nm": {"ε1": -5.8, "ε2": 15}, "interband_ε2": {"0.5 eV": 63, "0.75 eV": 56, "1 eV": 47, "1.25 eV": 28, "1.5 eV": 19, "2 eV": 15, "3 eV": 9.8, "5 eV": 6.7}, "plasmonic_quality_−ε1/ε2_at_633_nm": 0.39, "colour_CIELAB": {"L*": 80, "a*": -1, "b*": 10, "C*": 10}, "sunlight_absorbed_by_an_opaque_piece_percent": 38, "daylight_through_a_10_nm_film_percent": 33, "width_of_hyperbolic_range_eV": 0.0, "absorption_of_a_small_sphere_in_water_um2_per_um3": {"400 to 700 nm": 24, "700 to 1350 nm": 5.3}, "mean_interband_ε2_from_800_to_2500_nm": 42}, "structure": {"cell": {"a": 3.931, "c": 9.839}, "sites": [["Ca", "2g", 0, 0.5, 0.2582], ["Ni", "1a", 0, 0, 0], ["Ni", "2g", 0, 0.5, 0.6264], ["Rh", "1b", 0.5, 0.5, 0], ["Si", "1c", 0.5, 0.5, 0.5], ["Si", "1d", 0, 0, 0.5], ["Si", "2g", 0, 0.5, 0.8658]], "relaxed_in": "r²SCAN", "starting_structure": "a calculated one from the Alexandria database"}, "ground_state": {"method": "r²SCAN", "program": "dft", "energy_above_hull_meV_per_atom": 23, "magnetic_order": "none"}, "notes_on_the_results": {"notes": ["The free electrons' plasma energy is 4.33 eV (4.9 across c and 2.7 along c). The plasmon is given for light polarised across c, where the crystal conducts best. That polarisation's ε₁ first rises through zero at 4.38 eV, but with an ε₂ of 5.7 that is too damped to count as a plasmon. The lowest zero that is sharp, or has little loss, is the plasmon at 16.99 eV.", "For light polarised across c, the ε₂ of the transitions between bands is already over 1 at 0.3 eV, the lowest energy that is looked at, so no onset is given. A clear window, in which it stays under 1 just above the plasmon, is looked for only where the plasmon lies under 5 eV.", "At 633 nm, depending on the polarisation, it reflects 56% across c and 65% along c, a contrast of 9 points.", "The absorption of a small sphere of it in water has no strong, clear peak between 0.5 and 5 eV, but rises to 51 μm² per μm³ by 5 eV. The sphere's plasmon needs ε₁ near −3.5 and a small ε₂.", "From 3.29 eV to 4.38 eV, ε₁ is negative for one polarisation and positive for another, and that is the widest of several such stretches. But to count as hyperbolic it has to be larger in size than ε₂ in both, and no such range is 0.05 eV wide. Within that stretch it comes nearest at 3.46 eV, where ε is −1.9 + 8.0i across c and 1.2 + 5.3i along c."]}, "run_times": {"this_property": ["r²SCAN single point with independent-particle optics (10 atoms, 384 k-points, 192-point k-mesh for the optics, 133 bands, k·p interpolation between the k-points): 87 s on 4 vCPUs (Intel Xeon)."]}}